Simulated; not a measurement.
{"formula": "K3PuF6", "space_group": "P2_1/c", "property": "electric field gradients and quadrupole couplings", "method": {"name": "r²SCAN+U (U = 1 eV on Pu)", "program": "dft", "known_error": "In our tests on 74 crystals, none a known magnet or with a U, 83 quadrupole couplings lay typically 10% from the measured ones, but small ones can be far off, and in four salts with nearly degenerate d orbitals Fe's Mössbauer splittings were mostly 1.6 to 3 times too large."}, "notes": ["The gradients are for atoms at rest. Vzz is the tensor's principal value of largest size. A coupling is the size of eQVzz/h, for the isotope's tabulated quadrupole moment Q (Stone, IAEA, INDC(NDS)-0833, 2021). A site's number counts its element's sites in the structure's order.", "Spin–orbit coupling is left out, which can move the gradients at and beside Pu. In our tests it moved some heavy elements' by next to nothing, and Bi's in Bi₂Se₃ by over half.", "The gradients are those of the magnetic state, whose order, uneven filling of the orbitals or slight distortion can give a site a gradient or an asymmetry that the structure's symmetry forbids. Where it makes a site's atoms differ, the largest is given. An NQR line leaves out the hyperfine field of that order, which would split it.", "The remaining notes are on the crystal's structure and ground state.", "With spin–orbit coupling a gap in r²SCAN+U is usually too narrow, so it needn't be nearer the real one than the gap without.", "r²SCAN+U can choose the wrong magnetic order, or give one to a crystal that really has none."], "caution": "Some of these results are doubtful; see the notes after them.", "values": {"sites": {"K1": {"Vzz_1e21_V_per_m2": -1.71, "asymmetry": 0.65, "Vzz_axis": "at 26° to its shortest bond (to F)", "isotope": "39K", "quadrupole_coupling_size_MHz": 2.49, "highest_NQR_line_MHz": 1.33}, "K2": {"Vzz_1e21_V_per_m2": 1.84, "asymmetry": 0.9, "Vzz_axis": "at 55° to its shortest bond (to F)", "isotope": "39K", "quadrupole_coupling_size_MHz": 2.68, "highest_NQR_line_MHz": 1.51}, "Pu": {"Vzz_1e21_V_per_m2": null}, "F1": {"Vzz_1e21_V_per_m2": -1.25, "asymmetry": 0.86}, "F2": {"Vzz_1e21_V_per_m2": -0.72, "asymmetry": 0.92}, "F3": {"Vzz_1e21_V_per_m2": 1.43, "asymmetry": 0.22}}}, "structure": {"cell": {"a": 6.449, "b": 6.662, "c": 10.858, "beta": 123.48}, "sites": [["K", "2a", 0, 0, 0], ["K", "4e", 0.2135, 0.0541, 0.7334], ["Pu", "2d", 0.5, 0, 0.5], ["F", "4e", 0.162, 0.1746, 0.4551], ["F", "4e", 0.2285, 0.7279, 0.4106], ["F", "4e", 0.4017, 0.0786, 0.2695]], "relaxed_in": "r²SCAN+U (U = 1 eV on Pu)", "starting_structure": "a calculated one from the Alexandria database"}, "ground_state": {"method": "r²SCAN+U", "program": "dft", "energy_above_hull_meV_per_atom": 39, "magnetic_order": "ferromagnetic", "kind_of_order_is_decided_in_this_method": false}, "notes_on_the_results": {"notes": ["In 10²¹ V/m², Vzz comes out as +20.7 (asymmetry 0.54) at Pu. That isn't given as a value, since the f shell may be partly filled, and this calculation can't be relied on for which of its orbitals are filled.", "Where the asymmetry is near 1, Vzz's sign and axis say little.", "The remaining notes are on the crystal's structure and ground state.", "The ground state's moments on plutonium are the spins alone, without the orbital moments that spin–orbit coupling brings. The real moments on plutonium, and their order, may be quite different, or they may vanish.", "The magnetic order is undecided, since the lowest states are too close to rank with confidence.", "The electrons with a U may settle in several states, and this is the lowest that a search found in this cell."]}, "run_times": {"this_property": ["r²SCAN+U single point with electric field gradients (20 atoms, 96 k-points, spin-polarised): 32 s on 16 vCPUs (AMD EPYC)."]}}